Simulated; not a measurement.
{"formula": "Sc4Pd2ZnIn", "space_group": "R-3m", "property": "Bader charges", "method": {"name": "r²SCAN, with Bader's analysis of the density", "program": "our DFT code", "known_error": "In our tests on over 100 crystals, our DFT code's and VASP's mean charges of an element differed by 0.01 e in the median, and by about 0.3 e at most, in perchlorates, where our DFT code's match a calculation with all the electrons."}, "notes": ["A Bader charge is not an oxidation state: in a salt it's usually smaller, and in an alloy it also counts how the atoms share the space.", "Our own script averages the atoms' charges, and gives any maximum of the density on a bond between two like atoms of a non-metal or metalloid to those atoms.", "Electrons between the atoms, as in an electride, count as an atom's unless the density has a maximum there."], "structure": {"cell": {"a": 4.767, "c": 23.356}, "sites": [["Sc", "6c", 0, 0, 0.1201], ["Sc", "6c", 0, 0, 0.3707], ["Pd", "6c", 0, 0, 0.2481], ["Zn", "3a", 0, 0, 0], ["In", "3b", 0, 0, 0.5]], "relaxed_in": "r²SCAN", "starting_structure": "a calculated one from the Alexandria database"}, "values": {"mean_charges_e": {"Sc": 1.53, "Pd": -1.86, "Zn": -1.25, "In": -1.14}, "mean_basin_volumes_Å3": {"Sc": 11.7, "Pd": 27.9, "Zn": 23.2, "In": 27.3}}, "ground_state": {"method": "r²SCAN", "program": "our DFT code", "energy_above_hull_meV_per_atom": 52, "magnetic_order": "none"}, "run_times": {"this_property": ["Our DFT code, r²SCAN single point with Bader charges (8 atoms, 784 k-points): 23 s on 4 vCPUs (AMD EPYC)."]}}